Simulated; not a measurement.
{"material": "Ru(0001) on LaScO₃(001) (orthorhombic perovskite structure)", "family": "metal films on oxides and halides", "design": {"metal": "Ru(0001)", "substrate": "LaScO3(001)"}, "interface": "Ru(0001) on LaScO₃(001) (orthorhombic perovskite structure)", "metal_structure": "hcp", "model": "A clean film on a clean face, at 0 K. It is strained to a common cell with at least six of its atoms to a layer, and never to a smaller one or a multiple of that, even where the two lattices match, so it usually meets the face at many different sites. The work of adhesion is the work to part them, or twice the metal's surface energy if that is less. The contact angle follows from it by the Young–Dupré equation.", "method": "r²SCAN+rVV10 with PAW at 450 eV, in the DFT code. The learned potential PET-MAD searched for the face's reconstruction and the film's placing, and DFT relaxed the lowest that it found, with the ceramic's lower half held and the film's outer layers rigid. There is no dipole correction. Each material's crystal and surface energy, and an insulator's band edges, were calculated once beforehand, and aren't among this design's timed runs.", "check_against_measurements": {"summary": "The work of adhesion was compared with published wetting, mostly read at second hand (Harding 1970, Ogino 1973, Li 1992, Gladkikh 2015, and others). Nearly all is of liquid drops, whose works were divided by 0.78, the median ratio of the liquids' measured tensions to the calculated surface energies. On 46 pairs, changes were 0.73 J/m² off, against 0.84 for predicting none, but changes of substrate alone were no better than predicting none, and Fe, Co and Ni on silica came out about 1 J/m² too low. So the least change is supported only for a change of metal. A single contact angle, fitted to all pairs, does better, at 0.60. Pairs that reacted in the laboratory were left out, though some are allowed here, such as Ti on MgO. The angle was not scored, and the height and the barrier are unchecked. Three pairs that were found later, on Y₂O₃ and BaTiO₃, were missed by 0.4 to 0.6 J/m², and leave those figures nearly as they are. Only 16 of the listed crystals were compared, so the rest are unchecked, as are films of Sb, Bi and compounds.", "properties": {"work of adhesion": {"bar": "missed, with an error in a change of 0.73 J/m² where at most 0.45 was allowed, and 73% of signs right where 80% were needed", "least_change_taken_as_resolved": "0.8 J/m²"}}, "failed": {"a work of adhesion's change between two substrates": "an error in a change of 0.68 J/m², against a bar of 0.45 and 0.60 for predicting no change"}}, "work_of_adhesion_J_per_m2": 1.74, "work_to_part_J_per_m2": 1.74, "work_to_part_before_sides_relax_J_per_m2": 2.29, "work_to_part_by_PET_MAD_J_per_m2": 1.27, "given_back_as_sides_relax_J_per_m2": {"film": 0.11, "ceramic": 0.45}, "contact_angle_degrees": 118, "metal_surface_energy_J_per_m2": 3.24, "ceramic_surface_energy_mean_of_both_faces_J_per_m2": 1.52, "first_layer_above_highest_ceramic_atom_angstrom": 1.72, "first_layer_to_nearest_ceramic_atom": {"Ru–O": {"least_angstrom": 2.05, "mean_angstrom": 2.63, "film_atoms": 15, "film_atoms_near_the_least": 8, "near_means_within_angstrom": 0.35}, "Ru–La": {"least_angstrom": 3.04, "mean_angstrom": 3.53, "film_atoms": 15, "film_atoms_near_the_least": 5, "near_means_within_angstrom": 0.35}, "Ru–Sc": {"least_angstrom": 2.94, "mean_angstrom": 3.49, "film_atoms": 15, "film_atoms_near_the_least": 5, "near_means_within_angstrom": 0.35}}, "in_the_top_angstrom_of_a_cell_of_the_bare_face": "3 O, 2 La and 2 Sc", "area_angstrom2": 93.2, "film_principal_strains": [0.0533, -0.0622], "angle_as_laid_between_film_shortest_in_plane_bond_and_face_shortest_repeat_degrees": 25.0, "k_mesh": [3, 2, 1], "electron_barrier_with_HSE06_edges_eV": 2.28, "ceramic_HSE06_gap_on_its_mesh_eV": 5.86, "barrier_range_over_the_middle_atoms_eV": 0.41, "barrier_definition": "The bulk's HSE06 conduction edge, lined up on the electrostatic potential at the slab's middle atoms, less the slab's r²SCAN+rVV10 Fermi level. The range is the span of those atoms' line-ups. That span is between single sites of a thin, relaxed slab, and isn't the mean's error. In 173 test designs the innermost atoms alone moved the mean by at most about 0.25 eV.", "bulk_HSE06_and_r2SCAN_edges_seconds_on_16_CPUs": 309, "crystals": ["LaScO₃ is indexed in Pnma, with a = 5.776 Å, b = 8.071 Å, c = 5.665 Å, as DFT relaxed it. It started from the Crystallography Open Database's entry 1532823, which PET-MAD relaxed first."], "structure_relaxed_by_PET_MAD": {"cell_angstrom": [[0.0, 8.071, 0.0], [-11.551, 0.0, 0.0], [0.0, 0.0, 29.601]], "elements": ["O", "O", "O", "O", "O", "O", "La", "La", "Sc", "Sc", "Sc", "Sc", "La", "La", "O", "O", "O", "O", "O", "O", "O", "O", "O", "O", "O", "O", "La", "La", "Sc", "Sc", "Sc", "Sc", "La", "La", "O", "O", "O", "O", "O", "O", "O", "O", "O", "O", "O", "O", "La", "La", "Sc", "Sc", "Sc", "Sc", "La", "La", "O", "O", "O", "O", "O", "O", "O", "O", "O", "O", "O", "O", "La", "La", "Sc", "Sc", "Sc", "Sc", "La", "La", "O", "O", "O", "O", "O", "O", "Ru", "Ru", "Ru", "Ru", "Ru", "Ru", "Ru", "Ru", "Ru", "Ru", "Ru", "Ru", "Ru", "Ru", "Ru", "Ru", "Ru", "Ru", "Ru", "Ru", "Ru", "Ru", "Ru", "Ru", "Ru", "Ru", "Ru", "Ru", "Ru", "Ru", "Ru", "Ru", "Ru", "Ru", "Ru", "Ru", "Ru", "Ru", "Ru", "Ru", "Ru", "Ru", "Ru", "Ru", "Ru", "Ru", "Ru", "Ru", "Ru", "Ru", "Ru", "Ru", "Ru", "Ru", "Ru", "Ru", "Ru", "Ru", "Ru", "Ru"], "positions_angstrom": [[-2.062, 4.114, 5.5], [-7.838, 4.114, 5.5], [-2.063, 8.003, 5.502], [-7.838, 8.003, 5.502], [-11.281, 2.022, 5.806], [-5.505, 2.022, 5.806], [-3.078, 6.058, 6.321], [-8.854, 6.058, 6.321], [-6.022, 0.083, 6.372], [-0.246, 0.083, 6.372], [-6.022, 3.96, 6.371], [-0.246, 3.96, 6.371], [-3.091, 2.023, 6.149], [-8.867, 2.023, 6.149], [-5.626, 6.058, 6.53], [-11.402, 6.058, 6.53], [-4.145, 3.757, 7.514], [-9.921, 3.757, 7.514], [-4.145, 0.295, 7.516], [-9.921, 0.295, 7.516], [-1.11, 3.684, 8.126], [-6.886, 3.684, 8.126], [-1.109, 0.357, 8.128], [-6.885, 0.357, 8.128], [-2.651, 6.056, 8.607], [-8.427, 6.056, 8.607], [-5.522, 2.021, 9.157], [-11.298, 2.021, 9.157], [-2.899, 8.07, 9.166], [-8.675, 8.07, 9.166], [-2.899, 4.042, 9.165], [-8.675, 4.042, 9.165], [-0.192, 6.056, 9.18], [-5.967, 6.056, 9.18], [-3.073, 2.02, 9.693], [-8.848, 2.02, 9.693], [-4.596, 4.453, 10.339], [-10.372, 4.453, 10.339], [-4.596, 7.654, 10.339], [-10.372, 7.654, 10.339], [-1.728, 4.445, 10.885], [-7.491, 4.443, 10.885], [-1.727, 7.671, 10.881], [-7.485, 7.651, 10.873], [-0.206, 2.022, 11.509], [-5.987, 2.022, 11.504], [-3.126, 6.066, 11.948], [-8.902, 6.057, 11.948], [-5.792, 8.073, 12.013], [-0.005, 8.077, 12.005], [-5.791, 4.038, 12.018], [-0.013, 4.038, 12.014], [-2.659, 2.017, 12.04], [-8.446, 2.035, 12.072], [-5.568, 6.053, 12.54], [-11.341, 6.057, 12.474], [-4.052, 3.564, 13.191], [-9.848, 3.673, 13.188], [-4.017, 0.414, 13.124], [-9.84, 0.392, 13.176], [-1.165, 3.709, 13.772], [-7.031, 3.626, 13.748], [-1.145, 0.282, 13.766], [-7.03, 0.45, 13.728], [-2.678, 6.033, 14.343], [-8.48, 6.078, 14.333], [-5.538, 2.023, 14.812], [0.049, 2.002, 14.925], [-2.946, -0.033, 14.888], [-8.742, 0.042, 14.865], [-2.936, 4.045, 14.91], [-8.766, 4.044, 14.875], [-0.23, 6.088, 14.76], [-6.028, 6.048, 14.86], [-2.806, 1.95, 15.414], [-9.114, 2.041, 15.426], [-4.789, 4.284, 15.679], [-10.514, 4.528, 15.983], [-4.832, 7.863, 15.592], [-10.526, 7.737, 15.931], [-9.244, 12.703, 17.679], [-9.198, 10.048, 17.56], [-7.004, 11.441, 17.766], [-4.722, 12.916, 17.675], [-9.282, 7.317, 17.644], [-7.04, 8.718, 17.749], [-4.783, 10.273, 17.863], [-2.277, 12.011, 17.766], [-7.093, 6.033, 17.761], [-4.73, 7.648, 17.617], [-2.412, 9.398, 17.532], [-11.663, 10.68, 17.881], [-2.364, 6.55, 17.658], [-11.757, 8.003, 17.637], [-11.667, 5.274, 17.778], [-10.008, 11.276, 19.796], [-10.073, 8.607, 19.716], [-7.81, 10.054, 19.804], [-5.474, 11.688, 19.844], [-10.055, 5.881, 19.813], [-7.816, 7.374, 19.832], [-5.512, 8.914, 19.822], [-3.128, 10.617, 19.834], [-7.797, 12.758, 19.848], [-5.478, 6.276, 19.758], [-3.171, 7.923, 19.723], [-12.522, 9.329, 19.771], [-3.181, 13.3, 19.788], [-12.481, 6.703, 19.77], [-12.451, 12.106, 19.885], [-9.323, 12.524, 21.973], [-9.323, 9.833, 21.973], [-7.013, 11.448, 21.973], [-4.702, 13.062, 21.973], [-9.323, 7.143, 21.973], [-7.013, 8.757, 21.973], [-4.702, 10.372, 21.973], [-2.392, 11.986, 21.973], [-7.013, 6.067, 21.973], [-4.702, 7.681, 21.973], [-2.392, 9.295, 21.973], [-11.633, 10.91, 21.973], [-2.392, 6.605, 21.973], [-11.633, 8.219, 21.973], [-11.633, 5.529, 21.973], [-10.093, 11.089, 24.101], [-10.093, 8.398, 24.101], [-7.783, 10.013, 24.101], [-5.472, 11.627, 24.101], [-10.093, 5.708, 24.101], [-7.783, 7.322, 24.101], [-5.472, 8.937, 24.101], [-3.162, 10.551, 24.101], [-7.783, 12.703, 24.101], [-5.472, 6.246, 24.101], [-3.162, 7.86, 24.101], [-12.403, 9.475, 24.101], [-3.162, 13.241, 24.101], [-12.403, 6.784, 24.101], [-12.403, 12.165, 24.101]]}, "structure_relaxed_by_DFT": {"cell_angstrom": [[0.0, 8.071, 0.0], [-11.551, 0.0, 0.0], [0.0, 0.0, 29.601]], "elements": ["O", "O", "O", "O", "O", "O", "La", "La", "Sc", "Sc", "Sc", "Sc", "La", "La", "O", "O", "O", "O", "O", "O", "O", "O", "O", "O", "O", "O", "La", "La", "Sc", "Sc", "Sc", "Sc", "La", "La", "O", "O", "O", "O", "O", "O", "O", "O", "O", "O", "O", "O", "La", "La", "Sc", "Sc", "Sc", "Sc", "La", "La", "O", "O", "O", "O", "O", "O", "O", "O", "O", "O", "O", "O", "La", "La", "Sc", "Sc", "Sc", "Sc", "La", "La", "O", "O", "O", "O", "O", "O", "Ru", "Ru", "Ru", "Ru", "Ru", "Ru", "Ru", "Ru", "Ru", "Ru", "Ru", "Ru", "Ru", "Ru", "Ru", "Ru", "Ru", "Ru", "Ru", "Ru", "Ru", "Ru", "Ru", "Ru", "Ru", "Ru", "Ru", "Ru", "Ru", "Ru", "Ru", "Ru", "Ru", "Ru", "Ru", "Ru", "Ru", "Ru", "Ru", "Ru", "Ru", "Ru", "Ru", "Ru", "Ru", "Ru", "Ru", "Ru", "Ru", "Ru", "Ru", "Ru", "Ru", "Ru", "Ru", "Ru", "Ru", "Ru", "Ru", "Ru"], "positions_angstrom": [[-2.062, 4.114, 5.5], [-7.838, 4.114, 5.5], [-2.063, 8.003, 5.502], [-7.838, 8.003, 5.502], [-11.281, 2.022, 5.806], [-5.505, 2.022, 5.806], [-3.078, 6.058, 6.321], [-8.854, 6.058, 6.321], [-6.022, 0.083, 6.372], [-0.246, 0.083, 6.372], [-6.022, 3.96, 6.371], [-0.246, 3.96, 6.371], [-3.091, 2.023, 6.149], [-8.867, 2.023, 6.149], [-5.626, 6.058, 6.53], [-11.402, 6.058, 6.53], [-4.145, 3.757, 7.514], [-9.921, 3.757, 7.514], [-4.145, 0.295, 7.516], [-9.921, 0.295, 7.516], [-1.11, 3.684, 8.126], [-6.886, 3.684, 8.126], [-1.109, 0.357, 8.128], [-6.885, 0.357, 8.128], [-2.651, 6.056, 8.607], [-8.427, 6.056, 8.607], [-5.522, 2.021, 9.157], [-11.298, 2.021, 9.157], [-2.899, 8.07, 9.166], [-8.675, 8.07, 9.166], [-2.899, 4.042, 9.165], [-8.675, 4.042, 9.165], [-0.192, 6.056, 9.18], [-5.967, 6.056, 9.18], [-3.073, 2.02, 9.693], [-8.848, 2.02, 9.693], [-4.596, 4.453, 10.339], [-10.372, 4.453, 10.339], [-4.596, 7.654, 10.339], [-10.372, 7.654, 10.339], [-1.728, 4.44, 10.87], [-7.494, 4.436, 10.873], [-1.726, 7.663, 10.866], [-7.491, 7.658, 10.866], [-0.192, 2.015, 11.503], [-5.96, 2.014, 11.509], [-3.123, 6.054, 11.966], [-8.902, 6.052, 11.957], [-5.792, 8.059, 12.012], [-0.014, 8.068, 11.997], [-5.792, 4.036, 12.018], [-0.021, 4.032, 12.007], [-2.66, 2.008, 12.055], [-8.438, 2.024, 12.073], [-5.602, 6.045, 12.532], [-11.375, 6.049, 12.463], [-4.051, 3.589, 13.168], [-9.859, 3.661, 13.177], [-4.019, 0.381, 13.114], [-9.844, 0.378, 13.156], [-1.179, 3.693, 13.744], [-7.033, 3.62, 13.729], [-1.166, 0.291, 13.735], [-7.029, 0.43, 13.711], [-2.682, 6.02, 14.342], [-8.534, 6.058, 14.324], [-5.519, 2.002, 14.782], [0.082, 1.988, 14.871], [-2.953, -0.052, 14.87], [-8.749, 0.032, 14.837], [-2.941, 4.026, 14.898], [-8.772, 4.018, 14.851], [-0.21, 6.068, 14.757], [-6.045, 6.028, 14.864], [-2.91, 1.942, 15.38], [-9.108, 2.02, 15.394], [-4.796, 4.256, 15.698], [-10.525, 4.448, 15.985], [-4.835, 7.843, 15.606], [-10.525, 7.738, 15.896], [-9.258, 12.66, 17.702], [-9.182, 10.014, 17.573], [-6.998, 11.451, 17.74], [-4.702, 12.95, 17.691], [-9.284, 7.304, 17.66], [-7.022, 8.736, 17.746], [-4.714, 10.337, 17.819], [-2.259, 12.082, 17.754], [-7.063, 6.054, 17.75], [-4.703, 7.669, 17.644], [-2.369, 9.424, 17.538], [-11.644, 10.816, 17.808], [-2.329, 6.62, 17.668], [-11.677, 8.104, 17.651], [-11.62, 5.384, 17.788], [-10.02, 11.232, 19.798], [-10.058, 8.558, 19.75], [-7.761, 10.084, 19.781], [-5.459, 11.692, 19.79], [-10.038, 5.864, 19.809], [-7.778, 7.397, 19.804], [-5.463, 8.971, 19.783], [-3.099, 10.672, 19.82], [-7.762, 12.775, 19.822], [-5.459, 6.302, 19.755], [-3.13, 7.967, 19.731], [-12.443, 9.45, 19.736], [-3.128, 13.353, 19.785], [-12.433, 6.801, 19.76], [-12.405, 12.179, 19.847], [-9.293, 12.562, 21.916], [-9.293, 9.872, 21.916], [-6.983, 11.486, 21.916], [-4.673, 13.101, 21.916], [-9.293, 7.182, 21.916], [-6.983, 8.796, 21.916], [-4.673, 10.41, 21.916], [-2.362, 12.024, 21.916], [-6.983, 6.105, 21.916], [-4.673, 7.72, 21.916], [-2.362, 9.334, 21.916], [-11.604, 10.948, 21.916], [-2.362, 6.644, 21.916], [-11.604, 8.258, 21.916], [-11.604, 5.567, 21.916], [-10.063, 11.128, 24.044], [-10.063, 8.437, 24.044], [-7.753, 10.051, 24.044], [-5.443, 11.666, 24.044], [-10.063, 5.747, 24.044], [-7.753, 7.361, 24.044], [-5.443, 8.975, 24.044], [-3.132, 10.59, 24.044], [-7.753, 12.742, 24.044], [-5.443, 6.285, 24.044], [-3.132, 7.899, 24.044], [-12.374, 9.513, 24.044], [-3.132, 13.28, 24.044], [-12.374, 6.823, 24.044], [-12.374, 12.204, 24.044]]}, "notes_on_the_results": {"warnings": ["The ceramic's top, from which the height is taken, is at its highest O, and 0.30 Å above the bare face's. Of the atoms in its outer 1 Å, 2 of 6 O have risen by 0.21 to 0.30 Å and 3 of 4 La have sunk by 0.12 to 0.24 Å. The rest have kept their heights within 0.1 Å."]}, "run_times": ["search of a film's placings with PET-MAD (140 atoms): 138 s on 16 vCPUs (AMD EPYC).", "r²SCAN+rVV10 relaxation of a slab, 5 runs (60 to 140 atoms): 55 to 700 s each on 16 vCPUs (AMD EPYC, Intel Xeon).", "r²SCAN+rVV10 levels of a slab (140 atoms): 134 s on 16 vCPUs (Intel Xeon)."]}